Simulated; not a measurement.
{"formula": "CaZnSi2O6", "space_group": "C2/c", "property": "point defect", "of": {"defect": "Zn vacancy"}, "method": {"name": "DD-RSH-CAM supercell at one k-point, with the atoms held where r²SCAN left them after a search in PBEsol, and corrected for its size", "program": "VASP 6.6.1, with our DFT code for the band gap and the permittivities, and pydefect 0.10.1 for the correction", "known_error": "This sort of defect wasn't checked systematically, but donors' levels deeper than 0.1 eV were 0.4 eV from measured ones on average, and anion vacancies' 0.2 eV."}, "notes": ["Charges from +4 to −2 were calculated, in a supercell of 80 atoms whose images lie 9.8 Å apart. There, at one mean-value k-point, away from Γ, VASP relaxed 40 defect structures with PBEsol, and then, with r²SCAN, the best at each charge that the defect held. A relaxation stops, often at its first step in the second functional, once it is predicted to gain under 4 meV more in the first or 8 meV in the second, and that gain is counted. One that runs out of steps may have up to 50 meV left. The size correction (after Kumagai and Oba) uses a static permittivity of 8.1 to 10.8 by axis.", "At a charge of 0 or above, the vacancy's holes can bond the anions around it in many ways. So further starting structures brought those anions together, or moved one towards the empty site. The most promising new structures, if any, were also relaxed in r²SCAN, and count where it finds them clearly lower. A still lower one isn't ruled out.", "Only the nearest neighbours are listed, so longer bonds may be left out.", "In our tests on nine oxides of Zn, Cd or main-group metals, DD-RSH-CAM's gap was always wider than the measured one, by 0.7 eV on average. So this gap may be too wide, and levels may lie nearer one edge or both than is given.", "The remaining notes are on the crystal's structure and ground state.", "The gap in r²SCAN is typically 20 to 30% too narrow, by our tests."], "caution": "Some of these results are doubtful; see the notes after them.", "structure": {"cell": {"a": 9.815, "b": 8.95, "c": 5.256, "beta": 105.93}, "sites": [["Ca", "4e", 0, 0.2009, 0.25], ["Zn", "4e", 0, 0.5943, 0.25], ["Si", "8f", 0.2136, 0.0927, 0.7699], ["O", "8f", 0.1164, 0.4111, 0.1439], ["O", "8f", 0.1396, 0.2492, 0.6775], ["O", "8f", 0.1499, 0.0186, 0.005]], "relaxed_in": "r²SCAN", "starting_structure": "a measured one from the Crystallography Open Database"}, "values": {"host_band_gap_eV": 8.33, "stable_charges": [2, 1, 0, -2], "further_charges_may_be_stable": true, "transition_levels": [{"charges": "+2/+1", "above_valence_band_eV": 2.18, "below_conduction_band_eV": 6.14}, {"charges": "+1/0", "above_valence_band_eV": 2.7, "below_conduction_band_eV": 5.62}, {"charges": "0/-2", "above_valence_band_eV": 2.93, "below_conduction_band_eV": 5.4}]}, "ground_state": {"method": "r²SCAN", "program": "our DFT code", "energy_above_hull_meV_per_atom": 10, "magnetic_order": "none"}, "notes_on_the_results": {"notes": ["VASP then ran DD-RSH-CAM on six of the defect's structures and on the perfect cell, with the atoms held. Those are the states that were stable in r²SCAN or might become so, and the hybrid hasn't tested any other charge. The valence-band top is the perfect cell's highest level, moved by r²SCAN's step from its k-point to the true top, and the gap of 8.3 eV is DD-RSH-CAM's by our DFT code. DD-RSH-CAM's share of exact exchange falls from 100% at short range to 33% at long range, which is the inverse of the crystal's electronic permittivity, and is half way between at 0.3 Å.", "As the Fermi level rises through the gap, the defect's charge goes from +2 to +1, then 0, then −2. (+2/+1) lies 2.18 eV above the valence-band top and 6.14 eV below the conduction-band bottom. (+1/0) lies 2.70 eV above the valence-band top and 5.62 eV below the conduction-band bottom. (0/−2) lies 2.93 eV above the valence-band top and 5.40 eV below the conduction-band bottom. It takes more than one electron at once (negative U), and there the charge −1 lies 0.25 eV higher.", "Counting from the valence-band top, the study from r²SCAN's energies, in HSE06's gap of 6.2 eV, has (+2/+1) at 0.90 eV; (+1/−1) unsettled at 0.93 eV; (−1/−2) at 1.84 eV. That puts (+2/+1) 5.28 eV and (−1/−2) 4.33 eV below HSE06's conduction-band bottom. That study's energy at a charge of −1 isn't plain r²SCAN's, whose self-interaction tends to spread a carrier. The trapped hole's energy is taken from its orbital, as calculated in the same structure without that carrier.", "At a charge of −2, its 6 nearest O (at first 2.07 to 2.16 Å away) move about 0.15 Å outwards. At a charge of 0, one O atom nearby moves 1.0 Å, and then has 1 O at 1.49 Å and 1 Si at 1.71 Å, while one other O atom moves 0.5 Å. At a charge of +1, with one unpaired electron and 80% of the atoms' spin on one O, one O atom nearby moves 1.6 Å, and then has 1 O at 1.40 Å. At a charge of +2, one O atom nearby moves 1.9 Å, into the empty site, and then has 2 O at 1.43 to 1.52 Å.", "At a charge of +2, DD-RSH-CAM leaves a force of 2.5 eV/Å, net of any in the perfect cell, on an atom, so that state might gain up to some tenths of an eV by relaxing. With self-interaction taken out, the study in r²SCAN traps a hole 1.84 eV from the valence-band top, at a charge of −1. Methods can differ by half an eV or more on such a carrier, even on one structure.", "The study in r²SCAN has these doubts, which the hybrid hasn't tested. With the Fermi level at the valence-band top, Si on Zn's site and a distant vacancy of Si together cost 3.3 eV less, so there this vacancy may turn into such a pair. With the Fermi level at the conduction-band bottom, Ca on Zn's site and a distant vacancy of Ca together cost 0.5 eV less, so there this vacancy may turn into such a pair."]}, "run_times": {"this_property": ["Our DFT code, r²SCAN DFPT permittivity and Born charges with their ground state (20 atoms, 45 k-points, further k-points of its own for the field's response): 17 s on 16 vCPUs (AMD EPYC).", "Our DFT code, RPA@r²SCAN dielectric matrix at one q-point with its ground state (20 atoms, 2 k-points, 926 empty bands, 150 eV screening cutoff): 19 s on 16 vCPUs (AMD EPYC).", "Our DFT code, DD-RSH-CAM single point (20 atoms, 30 k-points): 52 s on 16 vCPUs (AMD EPYC).", "Our DFT code, DD-RSH-CAM's screened stand-in single point with band energies (20 atoms, 30 k-points, bands at 2 k-points): 76 s on 16 vCPUs (AMD EPYC).", "Our DFT code, r²SCAN single point (20 atoms, 45 k-points): 12 s on 4 vCPUs (AMD EPYC).", "Our DFT code, HSE06 single point with band energies (20 atoms, 30 k-points, bands at 2 k-points): 49 s on 16 vCPUs (AMD EPYC).", "Our DFT code, r²SCAN single point with band energies (20 atoms, 90 k-points, bands at 4 k-points): 29 s on 4 vCPUs (AMD EPYC).", "Our DFT code, r²SCAN DFPT Γ-point phonons, permittivity and Born charges with their ground state (20 atoms, 45 k-points, further k-points of its own for the field's response): 28 s on 16 vCPUs (AMD EPYC).", "pydefect, finite-size charge corrections, 45 runs: 2 to 4 s each on 4 vCPUs, summing to 1.9 min.", "Its runs, timed or not, include those on the perfect crystal, and the semilocal search for the defect's structures."]}}